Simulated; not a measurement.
{"formula": "Cu4AuGe", "space_group": "Imma", "property": "plasma frequency and Fermi velocity", "method": {"name": "r²SCAN", "program": "The DFT code and BoltzTraP2 26.3.1", "known_error": "In our tests on 28 metals, its plasma frequencies missed the measured ones by 13% in the median and were mostly too high, most of all in the magnets Fe and FeSn, at 1.7 and 2.6 times the measured."}, "notes": ["BoltzTraP2 interpolated the bands from 1571 irreducible k-points. The sums over the Fermi surface are at 300 K, without spin–orbit coupling. The plasma frequency is Drude's, unscreened. All electrons are taken to have one mean free path λ, which isn't calculated. Correlations that make electrons heavier are left out."], "values": {"plasma_frequency_eV": 6.53, "rms_fermi_velocity_1e5_m_per_s": 8.35, "resistivity_times_mean_free_path_1e-16_ohm_m2": 10.1, "lowest_plasma_frequency_eV": 6.23, "highest_plasma_frequency_eV": 6.72, "resistivity_times_mean_free_path_along_best_axis_1e-16_ohm_m2": 9.53, "resistivity_times_mean_free_path_along_worst_axis_1e-16_ohm_m2": 11.1}, "structure": {"cell": {"a": 4.385, "b": 15.903, "c": 4.606}, "sites": [["Cu", "8h", 0, 0.0836, 0.449], ["Cu", "8h", 0, 0.1594, 0.9367], ["Au", "4e", 0, 0.25, 0.4505], ["Ge", "4a", 0, 0, 0]], "relaxed_in": "r²SCAN", "starting_structure": "a calculated one from the Alexandria database"}, "ground_state": {"method": "r²SCAN", "program": "dft", "energy_above_hull_meV_per_atom": 72, "magnetic_order": "none"}, "notes_on_the_results": {"notes": ["The plasma frequency is 6.72 eV along a, 6.63 along c and 6.23 along b, with a root mean square of 6.53. On their own k-mesh, these sums have 0.31 states per eV and atom at the Fermi level.", "The resistivity times λ is 9.53 × 10⁻¹⁶ Ω m² along a, 9.71 along c and 11.1 along b, with a harmonic mean of 10.1."]}, "run_times": {"this_property": ["r²SCAN single point with band energies, 9 runs (12 atoms, 288 k-points): from 8 s (bands at 93 k-points) to 51 s (bands at 320 k-points) on 16 vCPUs, summing to 3.4 min.", "BoltzTraP2, band interpolation and Boltzmann transport, 4 runs (12 atoms, 6 bands): from 9 s (249 irreducible k-points) to 21 s (1,571 irreducible k-points) on 4 vCPUs (AMD EPYC), summing to 51 s.", "Together these used 58 vCPU-minutes."]}}